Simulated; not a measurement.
{"formula": "NaCaYH6", "space_group": "P-6", "property": "orbital make-up of the electronic states", "method": {"name": "r²SCAN, with Löwdin's projections of the states", "program": "our DFT code", "known_error": "In our tests on 61 crystals, our DFT code and VASP agreed within 0.05 eV on a centre and 1 point on a share nine times in ten, but another choice of orbitals often changes a share by 10 to 60% of itself, and typically moves a centre by 0.1 eV, or by 0.3 for an early metal's d and 0.7 for a metal's p."}, "notes": ["Our DFT code projects the states on free atoms' orbitals, made orthogonal by Löwdin's method, and our own script averages over energy, so counts and shares are approximate.", "A shell's centre is the mean energy of the middle 80% of its filled states, over all its element's atoms, and its marks are the means around their 10% and 90% points. Its count includes its share of the bonds, so a formally empty shell has one too.", "Energies are from the valence-band top, and states are counted down to −12 eV, or −17 for Y 4d. A shell may have gaps between its marks, so its centre is a mean and needn't be a level. Weight in a distant band can pull a mark far out, and the centre too.", "The shares of the highest filled and the lowest empty state are means over any states that are degenerate with them. Those within 0.3 eV can differ, since a flatter band nearby can outweigh that state.", "The rest of the states lies in shells that aren't named, such as most elements' outer s, or in no orbital, as between the atoms. Most metals' empty p shells aren't projected on, so their neighbours' counts and shares take in part of that weight.", "The empty d shell of Ca is projected on for the shares, and not for the counts.", "The d shells of Ca and Y are wide enough to take in part of the neighbours' states, so their weight in the filled states can be too high.", "The remaining notes are on the crystal's structure and ground state.", "The gap in r²SCAN is typically 20 to 30% too narrow, by our tests."], "values": {"filled_shells": {"Y 4d": {"electrons_per_atom": 2.0, "centre_eV": -1.28, "lower_mark_eV": -2.2, "upper_mark_eV": -0.4}, "H 1s": {"electrons_per_atom": 1.4, "centre_eV": -1.49, "lower_mark_eV": -3.2, "upper_mark_eV": -0.5}}, "shares_within_0.3_eV_of_the_valence_band_top_percent": {"H 1s": 67, "Y 4d": 22, "Ca 3d": 10, "the rest": 1}, "shares_within_0.3_eV_of_the_conduction_band_bottom_percent": {"Y 4d": 54, "Ca 3d": 31, "H 1s": 2, "the rest": 13}, "shares_of_the_highest_filled_state_percent": {"H 1s": 69, "Y 4d": 22, "Ca 3d": 7, "the rest": 1}, "shares_of_the_lowest_empty_state_percent": {"Y 4d": 54, "Ca 3d": 35, "H 1s": 1, "the rest": 10}}, "structure": {"cell": {"a": 5.812, "c": 3.482}, "sites": [["Na", "1a", 0, 0, 0], ["Ca", "1c", "1/3", "2/3", 0], ["Y", "1f", "2/3", "1/3", 0.5], ["H", "3j", 0.4246, 0.0983, 0], ["H", "3k", 0.0685, 0.6979, 0.5]], "relaxed_in": "r²SCAN", "starting_structure": "a calculated one, made by putting other elements into a structure from the Materials Project or the Crystallography Open Database and relaxing it with the learned potential PET-OMat"}, "ground_state": {"method": "r²SCAN", "program": "our DFT code", "energy_above_hull_meV_per_atom": 0, "magnetic_order": "none"}, "notes_on_the_results": {"notes": ["The remaining notes are on the crystal's structure and ground state.", "The crystal's relaxation began in space group P3 with 9 atoms in the primitive cell, and ended within 0.03 Å of the higher symmetry of space group P-6."]}, "run_times": {"this_property": ["Our DFT code, r²SCAN single point with density of states, 2 runs (9 atoms, 175 k-points, 1,936-point k-mesh for the density of states): 11 to 15 s each on 16 vCPUs (AMD EPYC).", "Of these, the runs added for the analysis of the shells (methods run: r²SCAN) used 2.9 vCPU-minutes.", "Of these, the runs added for the analysis of the band edges (methods run: r²SCAN) used 4.0 vCPU-minutes.", "A calculation may also rest on runs that weren't added for it."]}}